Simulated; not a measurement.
{"formula": "Ra2YMoO6", "space_group": "Immm", "property": "altermagnetism and spin splitting", "method": {"name": "r²SCAN+U (U = 2.7 eV on Mo)", "program": "dft", "known_error": "Its classing of a given order agreed with a second analysis for all 137 antiferromagnets in our tests, so it is as sure as the calculated order and structure."}, "notes": ["The values leave out spin–orbit coupling.", "The remaining notes are on the crystal's structure and ground state.", "Nearly all the compounds of Ra from which the hull is built are copies of like elements' compounds, so a missing competing phase is likelier than usual.", "The gap in r²SCAN+U may be too narrow, but a U on Mo or W can also open a gap in a crystal that is really a metal.", "r²SCAN+U can choose the wrong magnetic order, or give one to a crystal that really has none.", "A U can give moments to a compound with one d electron that really has none, as it does the metal SrVO₃, and VO₂, whose ions really pair.", "With a U, an order of the d orbitals can distort a crystal far more than it really does."], "structure": {"cell": {"a": 5.958, "b": 6.021, "c": 8.546}, "sites": [["Ra", "4i", 0, 0, 0.2508], ["Y", "2b", 0, 0.5, 0.5], ["Mo", "2d", 0.5, 0, 0.5], ["O", "4j", 0.5, 0, 0.2631], ["O", "8n", 0.2306, 0.2648, 0]], "relaxed_in": "r²SCAN+U (U = 2.7 eV on Mo)", "starting_structure": "a guess, made by putting other elements into another crystal's structure, with its cell estimated from like compounds, by learned potentials and a fit to DFT's volumes"}, "values": {"is_altermagnet": false, "largest_spin_moment_within_a_sphere_μB": 0.54}, "ground_state": {"method": "r²SCAN+U", "program": "dft", "energy_above_hull_meV_per_atom": 0, "magnetic_order": "antiferromagnetic"}, "notes_on_the_results": {"notes": ["In the calculated order, spins are opposed in all of the Mo–Mo pairs at 5.96 Å and in 2/5 at 6.02 Å. The real crystal's pattern can be another.", "It isn't an altermagnet, since a translation takes one spin's atoms to the other's, which makes the two spins' bands the same at every k-point. None of the orders that were searched is one.", "The remaining notes are on the crystal's structure and ground state.", "The crystal's relaxation began in space group Fm-3m with 10 atoms in the primitive cell, and didn't keep that symmetry."]}}